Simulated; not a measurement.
{"property": "how strain changes a hop's barrier", "host": "rutile SnO2", "formula": "SnO2", "defect": "an interstitial vanadium", "symbol": "V_i", "method": "Plane-wave PAW DFT, in a supercell of 120 sites with one k-point away from Γ, Gaussian smearing of 0.01 eV and no symmetry, at 0 K and without vibrations, dispersion or spin–orbit coupling. The starts are the lowest form and the highest saddle of the lowest path for long-range travel that a search with elastic bands had found in r²SCAN, without strain and with an older build. r²SCAN relaxed the atoms to 0.005 eV/Å without strain, and to 0.01 at each strain of the series. The saddle, to twice those forces, came from a minimum-mode search that tested its curvature and order once but not its ends, and was mostly followed by relaxations across that mode and our own Newton steps along it. HSE06 and PBEsol each moved the atoms again, without strain. Each method has its own lattice and elastic constants, and its cutoff's middle is 570 eV in r²SCAN, 510 eV in HSE06 and 510 eV in PBEsol. Each relaxed cell was searched for lower electronic states, with an open shell's net spin held. A strained one starts from the unstrained structure and magnetic order, so another form may come lower under strain. Dipoles come from the stress less the perfect supercell's, averaged over the defect's own symmetry. Charged formation energies have Kumagai and Oba's correction, with r²SCAN's static permittivity and its slope in the strain. Their dipoles take the band edge's own slope, in place of the program's estimated offset. A barrier is a plain difference of energies.", "known_error": "This kind missed its check against measurements. The main methods missed five measured migration volumes, all small, by 93% of their mean size on average. Only one was in a host with a gap, germanium, where r²SCAN has the right sign but over twice the size. No saddle's anisotropy was checked. A migration volume can depend on the supercell's size, mostly in oxides and Ge. In r²SCAN a larger supercell changed 13 of 77 migration volumes by over 10% and 0.5 Å³, with a median of 19% among those. Ten of them were among the 32 in oxides, and two among the five in Ge.", "definitions": "Strain and stress are positive in tension. The conventional cell's a lies along x and its b in the plane of x and y, and tensors are listed as xx, yy, zz, yz, xz and xy. The elastic dipole is minus the formation energy's slope in the strain, with the atoms' chemical potentials fixed. The relaxation volume is that energy's slope in the pressure, where 1 Å³ is 6.24 meV/GPa. It's the crystal's change of volume at a fixed number of sites. An atom's listed neighbours are only its nearest, and may leave out bonds that are over about a tenth longer. A charged defect's values depend on where its electrons go, and have the Fermi level tied to the valence band's top unless they name the conduction band. Where a strain splits either edge, dipoles and slopes take its mean. The barrier is the saddle's energy over the lowest form's, which needn't lie beside it, and leaves out the defect's formation. The migration dipole is the saddle's less the mean over the lowest form's orientations, and a positive migration volume means that pressure raises the barrier. Under biaxial strain the crystal is a film on the named plane with a free face, and under uniaxial stress a bar along the named direction with free sides, both by linear elasticity. Slopes are for the printed orientation under each equivalent plane or direction. The series takes at each sign the one that lowers the energy most, as if the defect could turn, and does so for the form and the saddle separately, so it gives the easiest copy of this hop, which needn't be enough for long-range travel. The barrier's slopes hold only while a strain splits the lowest form's orientations by less than kT.", "notes": ["This charge needn't be the stable one at a given Fermi level.", "Without strain, one such path runs only along one line, or any equivalent one, and the search found none as low that spreads further.", "All the methods share a supercell and k-point that needn't have the host's symmetry. Where an unpaired electron has nearly equal orbitals to choose from, that can pick one or turn the dipole."], "host_crystal": {"space_group": "P4_2/mnm", "a_b_c_Å": {"r²SCAN": [4.76, 4.76, 3.201], "HSE06": [4.755, 4.755, 3.188], "PBEsol": [4.769, 4.769, 3.212]}, "volume_per_atom_Å3": {"r²SCAN": 12.08, "HSE06": 12.01, "PBEsol": 12.18}, "bulk_modulus_GPa": {"r²SCAN": 203, "HSE06": 206, "PBEsol": 187}, "elastic_constants_in_r²SCAN_GPa": {"C11": 255, "C12": 174, "C13": 152, "C33": 437, "C44": 100, "C66": 205}, "band_gap_eV": {"r²SCAN": 1.78, "HSE06": 2.94, "PBEsol": 0.92}, "gap_under_pressure_meV_per_GPa": {"r²SCAN": 53.5, "HSE06": 55.0, "PBEsol": 53.6}}, "lowest_form": {"charge": 3, "net_spin_μB": 2, "structure_in_r²SCAN": {"point_group_within_0.04_Å": "2/m", "in_words": "One V lies between the sites, with 2 O at 1.89 Å, 4 O at 2.08 Å and 2 Sn at 2.74 Å. The host's other largest moves are Sn by 0.36 Å and Sn by 0.35 Å. The largest moments, in μB, are 1.72 on V.", "nearest_atoms_Å": ["V 0.00 0.00 0.00", "O -1.04 -1.58 0.00", "O 1.04 1.58 0.00", "O -1.31 0.79 -1.41", "O 1.31 -0.79 1.41", "O 1.31 -0.79 -1.41", "O -1.31 0.79 1.41", "Sn 2.74 0.03 0.00", "Sn -2.74 -0.03 0.00"]}, "Bader_charges_and_volumes_in_r²SCAN": "V +1.86 e and 7.5 Å³; the perfect host's O -1.31 e and 13.2 Å³; the perfect host's Sn +2.63 e and 9.9 Å³", "elastic_dipole_eV": {"r²SCAN": [9.7, 18.9, 7.6, 0.0, 0.0, 1.3], "HSE06": [10.5, 19.3, 7.0, 0.0, 0.0, 1.5], "PBEsol": [9.6, 19.3, 10.2, 0.0, 0.0, -0.5]}, "relaxation_volume_Å3": {"r²SCAN": 10.3, "HSE06": 10.6, "PBEsol": 11.8}, "relaxation_volume_with_the_Fermi_level_at_the_conduction_band_Å3": {"r²SCAN": 36.0, "HSE06": 37.0, "PBEsol": 37.6}}, "saddle": {"charge": 3, "net_spin_μB": 2, "structure_in_r²SCAN": {"point_group_within_0.04_Å": "-4", "in_words": "One V lies between the sites, with 4 O at 1.89 Å. The host's other largest moves are Sn by 0.33 Å, Sn by 0.33 Å, Sn by 0.33 Å and Sn by 0.33 Å. The largest moments, in μB, are 1.72 on V.", "nearest_atoms_Å": ["V 0.00 0.00 0.00", "O -0.94 -1.46 -0.74", "O 1.46 -0.94 0.74", "O -1.46 0.94 0.74", "O 0.94 1.46 -0.74", "Sn -0.02 2.71 0.85", "Sn -2.70 -0.03 -0.85", "Sn 0.03 -2.71 0.85", "Sn 2.71 0.03 -0.85"]}, "Bader_charges_and_volumes_in_r²SCAN": "V +1.81 e and 8.2 Å³", "elastic_dipole_eV": {"r²SCAN": [17.6, 17.6, 10.2, 0.0, 0.0, 0.0], "HSE06": [18.5, 18.5, 9.8, 0.0, 0.0, 0.0], "PBEsol": [19.2, 19.2, 15.4, 0.0, 0.0, 0.0]}, "relaxation_volume_Å3": {"r²SCAN": 12.9, "HSE06": 13.3, "PBEsol": 16.0}, "relaxation_volume_with_the_Fermi_level_at_the_conduction_band_Å3": {"r²SCAN": 38.6, "HSE06": 39.7, "PBEsol": 41.7}}, "hop": {"largest_moves_between_its_ends": "V by (0.0, 0.0, -1.6) Å", "barrier_eV": {"r²SCAN": 0.73, "HSE06": 0.78, "PBEsol": 0.71}, "migration_dipole_eV": {"r²SCAN": [3.4, 3.4, 2.6, 0.0, 0.0, 0.0], "HSE06": [3.6, 3.6, 2.7, 0.0, 0.0, 0.0], "PBEsol": [4.8, 4.8, 5.1, 0.0, 0.0, 0.0]}, "migration_volume_Å3": {"r²SCAN": 2.6, "HSE06": 2.7, "PBEsol": 4.1}, "slopes_of_the_barrier": {"meV_per_%_of_biaxial_strain": {"(0 0 1)": {"r²SCAN": -49, "HSE06": -53, "PBEsol": -59}}, "meV_per_%_of_strain_under_uniaxial_stress": {"[1 0 0], [0 1 0]": {"r²SCAN": -10, "HSE06": -11, "PBEsol": -11}}}, "classical_rates_with_an_assumed_prefactor_of_1e13_per_s": {"at_400_°C": {"log10_of_hops_per_s": {"r²SCAN": 7.5, "HSE06": 7.1, "PBEsol": 7.6}, "factor_at_1_GPa_of_pressure": {"r²SCAN": 0.76, "HSE06": 0.75, "PBEsol": 0.64}, "range_of_the_methods_in_decades": 0.5}}}, "agreement_of_the_methods": "Each of the defect's volumes and slopes has 3 methods. Of the 7 that aren't close to zero, they agree on every sign, and their range is a median 14% of the largest size.", "series_in_r²SCAN": {"hydrostatic_pressure": {"volume_change_%": [-1.5, 0.0, 1.5], "pressure_GPa": [3.18, 0.0, -2.92], "lowest_form": {"mean_distance_from_V_to_its_6_nearest_O_Å": [2.01, 2.016, 2.023]}, "saddle": {"mean_distance_from_V_to_its_4_nearest_O_Å": [1.884, 1.887, 1.889]}, "barrier_eV": [0.782, 0.733, 0.685]}, "biaxial_strain_on_(0 0 1)": {"strain_%": [-2.0, -1.0, 0.0, 1.0, 2.0], "stress_GPa": [-6.9, -3.34, 0.0, 3.11, 6.0], "volume_change_per_unit_strain": 1.31, "lowest_form": {"mean_distance_from_V_to_its_6_nearest_O_Å": [2.006, 2.011, 2.016, 2.022, 2.028]}, "saddle": {"mean_distance_from_V_to_its_4_nearest_O_Å": [1.878, 1.882, 1.887, 1.892, 1.897]}, "barrier_eV": [0.833, 0.782, 0.733, 0.685, 0.638]}, "uniaxial_stress_along_[1 0 0]_unless_another_is_named": {"strain_%": [-1.0, 0.0, 1.0], "stress_GPa": [-1.27, 0.0, 1.29], "volume_change_per_unit_strain": 0.26, "lowest_form": {"direction": ["[1 0 0]", null, "[0 1 0]"], "mean_distance_from_V_to_its_6_nearest_O_Å": [2.014, 2.016, 2.016]}, "saddle": {"mean_distance_from_V_to_its_4_nearest_O_Å": [1.886, 1.887, 1.888]}, "barrier_eV": [0.817, 0.733, 0.797]}}, "run_times": ["r²SCAN relaxation and search for lower states of the perfect supercell, in the DFT code (120 atoms): 69 s on 8 vCPUs (AMD EPYC).", "r²SCAN relaxation and search for lower states, in the DFT code (121 atoms): 437 s on 8 vCPUs (AMD EPYC 9755).", "r²SCAN relaxations and searches for lower states under strain of the perfect supercell, in the DFT code, 4 runs (120 atoms): 148 to 257 s each on 8 vCPUs (AMD EPYC, Intel Xeon).", "r²SCAN relaxations and searches for lower states under strain, in the DFT code (121 atoms): 3,742 s on 8 vCPUs (AMD EPYC 9755).", "r²SCAN saddle search and search for lower states, in the DFT code (121 atoms): 1,301 s on 8 vCPUs (AMD EPYC 9755).", "r²SCAN saddle searches and searches for lower states under strain, in the DFT code (121 atoms): 1,818 s on 8 vCPUs (AMD EPYC 9755).", "HSE06 relaxation and search for lower states of the perfect supercell, in the DFT code (120 atoms): 27 s on one H200.", "HSE06 relaxation and search for lower states, in the DFT code (121 atoms): 41 s on one H100.", "HSE06 saddle search and search for lower states, in the DFT code (121 atoms): 28 s on one H100.", "PBEsol relaxation and search for lower states of the perfect supercell, in the DFT code (120 atoms): 44 s on 8 vCPUs (AMD EPYC).", "PBEsol relaxation and search for lower states, in the DFT code (121 atoms): 244 s on 8 vCPUs (AMD EPYC 9755).", "PBEsol saddle search and search for lower states, in the DFT code (121 atoms): 161 s on 8 vCPUs (AMD EPYC 9755)."]}